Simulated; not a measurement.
{"formula": "BaAg(SO4)2", "space_group": "P-1", "property": "Bader charges", "method": {"name": "r²SCAN, with Bader's analysis of the density", "program": "our DFT code", "known_error": "In our tests on over 100 crystals, our DFT code's and VASP's mean charges of an element differed by 0.01 e in the median, and by about 0.3 e at most, in perchlorates, where our DFT code's match a calculation with all the electrons."}, "notes": ["Sites are numbered by element in the order of the structure's list, and are given only where an element's atoms differ by 0.05 e or more.", "A Bader charge is not an oxidation state: in a salt it's usually smaller, and in an alloy it also counts how the atoms share the space.", "Our own script averages the atoms' charges, and gives any maximum of the density on a bond between two like atoms of a non-metal or metalloid to those atoms.", "The remaining notes are on the crystal's structure and ground state.", "r²SCAN can choose the wrong magnetic order, or give one to a crystal that really has none."], "caution": "The crystal's structure or ground state is in some doubt; see the notes after the results.", "values": {"mean_charges_e": {"Ag": 1.19, "Ba": 1.72, "S": 4.04, "O": -1.37}, "charges_of_unlike_sites_e": {"O1": -1.34, "O2": -1.33, "O3": -1.43, "O4": -1.4}, "mean_basin_volumes_Å3": {"Ag": 15.6, "Ba": 23.5, "S": 3.5, "O": 14.7}}, "structure": {"cell": {"a": 4.922, "b": 5.02, "c": 7.963, "alpha": 87.28, "beta": 72.91, "gamma": 61.12}, "sites": [["Ag", "1a", 0, 0, 0], ["Ba", "1g", 0, 0.5, 0.5], ["S", "2i", 0.4781, 0.7736, 0.2454], ["O", "2i", 0.1926, 0.2509, 0.815], ["O", "2i", 0.2431, 0.0442, 0.179], ["O", "2i", 0.3629, 0.8302, 0.4418], ["O", "2i", 0.4929, 0.4916, 0.1918]], "relaxed_in": "r²SCAN", "starting_structure": "a calculated one from the Alexandria database"}, "ground_state": {"method": "r²SCAN", "program": "our DFT code", "energy_above_hull_meV_per_atom": 25, "magnetic_order": "antiferromagnetic"}, "notes_on_the_results": {"notes": ["The remaining notes are on the crystal's structure and ground state.", "The crystal's relaxation began in space group R-3 with 12 atoms in the primitive cell, and didn't keep that symmetry.", "Without a U, the gap in r²SCAN of a compound with moments on an open d shell can be several times too narrow."]}, "run_times": {"this_property": ["Our DFT code, r²SCAN single point with Bader charges (24 atoms, 128 k-points, spin-polarised): 37 s on 16 vCPUs (AMD EPYC)."]}}